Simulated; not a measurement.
{"formula": "CaF2", "space_group": "Pnma", "property": "infrared spectrum", "method": {"name": "r²SCAN, from the harmonic vibrations at Γ and the Born charges", "program": "dft", "known_error": "In our tests of r²SCAN on 200 measured infrared and Raman lines of 41 crystals, half of the frequencies were within 1.6% and nine in ten within 7%, soft ones worst, but no intensity was compared with a measurement."}, "notes": ["By symmetry, the optical modes are 6Ag + 3B1g + 6B2g + 3B3g, seen in Raman spectra alone; 5B1u + 2B2u + 5B3u, seen in infrared spectra alone; and 3Au, seen in neither.", "The lines are at their harmonic, transverse frequencies. Stability away from Γ wasn't calculated. Intensities are areas, averaged over directions and for a mole of the formula as it's written. A relative one has the largest as 100, and is null where symmetry forbids the line. Brackets give the direction of the field that is absorbed. Only the main shares of the kinetic energy are given. A line with no motion named may still stretch bonds.", "The remaining notes are on the crystal's structure and ground state.", "A real form can lie above another if it is made at high pressure or temperature. DFT can also misrank two forms, as r²SCAN puts rutile above anatase, and hcp Co above bcc.", "The gap of a halide in r²SCAN is typically 25 to 35% too narrow, by our tests."], "caution": "Some of these results are doubtful; see the notes after them.", "structure": {"cell": {"a": 5.927, "b": 3.563, "c": 6.972}, "sites": [["Ca", "4c", 0.2492, 0.25, 0.111], ["F", "4c", 0.3573, 0.25, 0.426], ["F", "4c", 0.479, 0.25, 0.8355]], "relaxed_in": "r²SCAN", "starting_structure": "a calculated one from the Materials Project"}, "values": {"infrared_active_lines": 12, "strongest_line_cm-1": 205, "its_intensity_km_per_mol": 205, "total_intensity_km_per_mol": 850, "highest_polar_longitudinal_frequency_cm-1": 511, "lines": [{"frequency_cm-1": 89, "symmetry": "Au", "relative_intensity": null, "raman_active": false, "kinetic_energy": "Ca 69%, F 31%"}, {"frequency_cm-1": 117, "symmetry": "B1u (∥ c)", "relative_intensity": 18, "raman_active": false, "kinetic_energy": "F 67%, Ca 33%"}, {"frequency_cm-1": 135, "symmetry": "B3u (∥ a)", "relative_intensity": 30, "raman_active": false, "kinetic_energy": "F 75%, Ca 25%", "motion": "stretches Ca–F"}, {"frequency_cm-1": 136, "symmetry": "B3g", "relative_intensity": null, "raman_active": true, "kinetic_energy": "Ca 85%, F 15%"}, {"frequency_cm-1": 137, "symmetry": "Ag", "relative_intensity": null, "raman_active": true, "kinetic_energy": "Ca 63%, F 37%"}, {"frequency_cm-1": 157, "symmetry": "B1g", "relative_intensity": null, "raman_active": true, "kinetic_energy": "Ca 77%, F 23%"}, {"frequency_cm-1": 205, "symmetry": "B2u (∥ b)", "relative_intensity": 100, "raman_active": false, "kinetic_energy": "F 66%, Ca 34%", "motion": "stretches Ca–F"}, {"frequency_cm-1": 207, "symmetry": "Au", "relative_intensity": null, "raman_active": false, "kinetic_energy": "F 90%"}, {"frequency_cm-1": 208, "symmetry": "B2g", "relative_intensity": null, "raman_active": true, "kinetic_energy": "F 93%", "motion": "stretches Ca–F"}, {"frequency_cm-1": 215, "symmetry": "Ag", "relative_intensity": null, "raman_active": true, "kinetic_energy": "Ca 56%, F 44%"}, {"frequency_cm-1": 218, "symmetry": "B1g", "relative_intensity": null, "raman_active": true, "kinetic_energy": "F 84%, Ca 16%"}, {"frequency_cm-1": 221, "symmetry": "Ag", "relative_intensity": null, "raman_active": true, "kinetic_energy": "F 57%, Ca 43%"}, {"frequency_cm-1": 238, "symmetry": "B3g", "relative_intensity": null, "raman_active": true, "kinetic_energy": "F 94%", "motion": "stretches Ca–F"}, {"frequency_cm-1": 242, "symmetry": "B1u (∥ c)", "relative_intensity": 16, "raman_active": false, "kinetic_energy": "Ca 69%, F 31%"}, {"frequency_cm-1": 246, "symmetry": "Ag", "relative_intensity": null, "raman_active": true, "kinetic_energy": "F 85%"}, {"frequency_cm-1": 247, "symmetry": "B3u (∥ a)", "relative_intensity": 88, "raman_active": false, "kinetic_energy": "F 70%, Ca 30%", "motion": "stretches Ca–F"}, {"frequency_cm-1": 260, "symmetry": "B1u (∥ c)", "relative_intensity": 62, "raman_active": false, "kinetic_energy": "F 70%, Ca 30%", "motion": "stretches Ca–F"}, {"frequency_cm-1": 267, "symmetry": "B2g", "relative_intensity": null, "raman_active": true, "kinetic_energy": "F 55%, Ca 45%"}, {"frequency_cm-1": 290, "symmetry": "B3u (∥ a)", "relative_intensity": 17, "raman_active": false, "kinetic_energy": "F 83%, Ca 17%"}, {"frequency_cm-1": 292, "symmetry": "B2g", "relative_intensity": null, "raman_active": true, "kinetic_energy": "Ca 71%, F 29%"}, {"frequency_cm-1": 307, "symmetry": "Au", "relative_intensity": null, "raman_active": false, "kinetic_energy": "F 79%, Ca 21%", "motion": "stretches Ca–F"}, {"frequency_cm-1": 312, "symmetry": "B3u (∥ a)", "relative_intensity": 0, "raman_active": false, "kinetic_energy": "Ca 51%, F 49%"}, {"frequency_cm-1": 322, "symmetry": "B2g", "relative_intensity": null, "raman_active": true, "kinetic_energy": "F 89%"}, {"frequency_cm-1": 325, "symmetry": "B2u (∥ b)", "relative_intensity": 38, "raman_active": false, "kinetic_energy": "F 86%"}, {"frequency_cm-1": 347, "symmetry": "Ag", "relative_intensity": null, "raman_active": true, "kinetic_energy": "F 93%"}, {"frequency_cm-1": 352, "symmetry": "B3g", "relative_intensity": null, "raman_active": true, "kinetic_energy": "F 90%"}, {"frequency_cm-1": 356, "symmetry": "B1u (∥ c)", "relative_intensity": 14, "raman_active": false, "kinetic_energy": "F 94%"}, {"frequency_cm-1": 356, "symmetry": "Ag", "relative_intensity": null, "raman_active": true, "kinetic_energy": "F 84%, Ca 16%", "motion": "stretches Ca–F"}, {"frequency_cm-1": 356, "symmetry": "B2g", "relative_intensity": null, "raman_active": true, "kinetic_energy": "F 66%, Ca 34%"}, {"frequency_cm-1": 359, "symmetry": "B1g", "relative_intensity": null, "raman_active": true, "kinetic_energy": "F 93%", "motion": "stretches Ca–F"}, {"frequency_cm-1": 371, "symmetry": "B1u (∥ c)", "relative_intensity": 31, "raman_active": false, "kinetic_energy": "F 89%", "motion": "stretches Ca–F"}, {"frequency_cm-1": 399, "symmetry": "B2g", "relative_intensity": null, "raman_active": true, "kinetic_energy": "F 69%, Ca 31%"}, {"frequency_cm-1": 426, "symmetry": "B3u (∥ a)", "relative_intensity": 1, "raman_active": false, "kinetic_energy": "F 75%, Ca 25%"}]}, "measured": ["Measured on CaF2 (fluorite, Fm-3m): zone-centre LO phonon 474 cm⁻¹ (100 K).", "Measured on CaF2 (fluorite, Fm-3m): zone-centre LO phonon 473 cm⁻¹.", "Measured on CaF2 (cubic, Fm-3m): zone-centre LO phonon 482 cm⁻¹ (298 K)."], "ground_state": {"method": "r²SCAN", "program": "dft", "energy_above_hull_meV_per_atom": 35, "magnetic_order": "none"}, "notes_on_the_results": {"notes": ["The second strongest line, at 247 cm⁻¹, is 88% as strong as the strongest, so a small error could make them change places.", "The Born charges, as means over directions and each element's atoms, are 2.38 for Ca and −1.19 for F.", "The remaining notes are on the crystal's structure and ground state.", "The crystal lies 35 meV per atom above another structure of this formula, a measured one (COD 2300449) in space group Fm-3m."]}, "run_times": {"this_property": ["r²SCAN DFPT Γ-point phonons, permittivity and Born charges with their ground state (12 atoms, 60 k-points, further k-points of its own for the field's response): 15 s on 16 vCPUs (AMD EPYC)."]}}